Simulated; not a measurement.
{"material": "amorphous SiO₂/largely crystalline HfO₂ with an oxide layer of 50% Mo and 50% Pm", "family": "dipole layers between amorphous silica and largely crystalline hafnia", "design": {"dopant": "Mo", "codopant": "Pm", "share": 50}, "added_cations_1e14_per_cm2": {"Mo": 3.63, "Pm": 3.63}, "method": "Learned potentials made this structure. NEP89 quenched the two films, and PET-MAD relaxed them, and then, with every mass set to 25 u, melted the middle of the stack at 5000 K, held it at 3200 K for 4.5 ps, cooled it to 1400 K in 9 ps and then to 100 K, and relaxed it. r²SCAN in our DFT code at 500 eV (PAW, Γ point, dipole correction) then relaxed it for up to 12 steps, towards 0.12 eV/Å. Atoms tagged 0 stayed where the potentials put them, and those tagged 2 moved as one body. The undoped stacks' and crystalline oxides' values were calculated beforehand in our DFT code, with the same PAW files. A threshold shift is the vacuum step of a blank, which is the same stack with a layer of HfO₂, less this stack's. The learned potential is poor for open 4f shells, so it melted La in place of Pm, and only the DFT relaxation tells the two apart. There Pm is trivalent, with its 4f electrons held in the core, so their levels are left out of the gap.", "check_against_measurements": "This method missed its check: for six elements, differences between mean shifts were 0.32 V off, where 0.25 was allowed and predicting no change gives 0.44. That supports a large change's direction, and not its size. The other quantities are unchecked. No measured shift was compared for Mo. No measured shift was compared for Pm.", "limits": "There is no silicon channel, gate metal or fixed charge, and the layer was put at the interface by hand. The potentials have no explicit long-range electrostatics. PET-MAD's energies favour large dipoles more than r²SCAN's do, so it probably exaggerates differences between layers. The slab's free faces can set its gap. The melt's height is fixed by an assumed volume for each oxide, which the added thickness mostly repeats.", "note": "This is one small glass. Its step scatters from glass to glass by 0.6 to 1.2 V, depending on the layer, so only the mean of many is a prediction. A state's shares are as our DFT code divides it among the atoms, and another division would give other shares.", "caution": "Some of these results are doubtful; see the notes after them.", "zero_of_the_shifts": "The blank only adds HfO₂ to HfO₂, which should shift nothing, yet its vacuum step lies 0.26 ± 0.05 V from that of the stack with no layer, for an unknown cause. So the zero of these shifts is unsure by about that much, and those from the blank were mostly more negative than the measured ones.", "threshold_shift_of_all_cells_V": {"mean": -0.366, "standard_error": 0.074, "cells": 124, "mean_from_the_stack_with_no_layer": -0.095}, "r2SCAN": {"vacuum_step_hafnia_less_silica_eV": -1.024, "slab_gap_eV": 2.37, "highest_filled_state_shares": {"Si": 0.0, "O": 0.95, "Hf": 0.05, "Mo": 0.0, "Pm": 0.0}, "lowest_empty_state_shares": {"Si": 0.0, "O": 0.38, "Hf": 0.04, "Mo": 0.56, "Pm": 0.01}, "threshold_shift_V": -0.829, "largest_force_left_eV_per_angstrom": 0.089, "dopants": {"Mo": {"effective_coordination_number": 4.46, "oxygen_bond_angstrom": 1.824, "share_of_its_oxygens_on_Si": 0.1, "share_of_its_oxygens_on_Hf": 0.65}, "Pm": {"effective_coordination_number": 5.83, "oxygen_bond_angstrom": 2.398, "share_of_its_oxygens_on_Si": 0.14, "share_of_its_oxygens_on_Hf": 0.73}}, "Si_O_Si_bridges": 44, "oxygens_on_one_Si": 8, "O_O_bonds": 0}, "structure_from_the_learned_potentials": {"cell_angstrom": [10.5, 10.5, 30.0], "elements": "Si Si Si O O O O O Si O O O O O O O O O Si O Si O O O Si O O O O O Si O Si O O Si Si O Si Si Si O O O Si O O O Si O O Si O Si Si O O O O O O O O Si O O O Si Si O Si Si Hf O O Hf Hf O Hf O O O O O O Hf O Hf O Hf Hf O O Hf Hf O O O O Hf O O Hf O O O O Hf Hf Hf O Hf O O O O O Hf O O O O O Hf O Hf Hf O Hf O O O Hf O Hf O O O O O Hf O O O O O O O O Mo O O O O Mo Pm O O Mo Pm Pm O O O O O Mo O O Pm", "tags": "10100011001001011011010010101011010110001111011001101101000110010101100012212221222112122222121212221112112111221111212111212122111122222121112111111111111111111111111111", "positions_angstrom": [[5.075, 9.467, 10.518], [5.356, 6.507, 5.826], [5.479, 1.715, 9.168], [4.18, 5.397, 5.664], [1.628, 4.806, 5.593], [1.114, 8.47, 7.76], [4.948, 2.771, 10.268], [4.285, 1.338, 19.112], [8.049, 5.33, 6.037], [6.78, 2.412, 8.49], [1.409, 1.924, 12.768], [6.089, 2.103, 5.973], [2.906, 4.525, 7.889], [4.139, 1.233, 12.567], [0.042, 10.028, 5.961], [0.149, 3.998, 11.719], [3.236, 3.596, 12.167], [6.75, 5.894, 5.232], [4.442, 4.002, 11.163], [6.925, 1.037, 12.845], [1.043, 8.726, 6.167], [5.56, 8.145, 9.699], [2.514, 9.02, 5.608], [9.442, 9.755, 8.294], [0.746, 1.731, 9.444], [4.476, 9.098, 7.512], [3.47, 9.356, 10.376], [7.927, 3.803, 6.546], [1.89, 9.72, 12.435], [8.487, 1.21, 6.742], [0.382, 4.51, 10.197], [1.99, 0.863, 10.038], [0.017, 8.71, 8.917], [1.477, 5.698, 9.963], [3.513, 2.834, 5.952], [2.976, 2.27, 13.069], [10.484, 2.424, 12.115], [0.571, 7.324, 5.507], [4.574, 1.642, 6.325], [4.758, 7.742, 8.346], [5.457, 0.345, 13.031], [10.165, 1.62, 10.7], [5.746, 0.308, 9.91], [5.555, 4.62, 12.208], [0.358, 5.767, 5.946], [1.1, 3.294, 9.398], [0.761, 9.11, 10.266], [5.62, 6.753, 7.408], [9.351, 6.058, 8.472], [2.323, 2.667, 17.201], [9.396, 4.908, 9.622], [4.083, 9.208, 5.931], [4.009, 5.198, 10.192], [2.872, 5.6, 9.109], [9.804, 0.37, 7.165], [9.605, 7.43, 9.256], [4.896, 7.964, 5.206], [0.142, 5.61, 7.567], [4.504, 1.344, 7.93], [9.271, 2.166, 13.159], [3.201, 2.503, 14.663], [0.369, 1.413, 7.869], [4.37, 0.25, 5.507], [3.483, 1.96, 16.191], [9.456, 5.36, 5.211], [8.068, 7.243, 15.564], [3.315, 7.041, 8.512], [2.04, 9.923, 10.824], [8.379, 0.838, 13.586], [8.207, 6.273, 7.358], [3.06, 4.377, 6.265], [7.349, 2.369, 6.954], [7.292, 6.084, 17.208], [9.868, 5.175, 24.738], [6.371, 7.982, 24.793], [8.952, 7.753, 19.567], [1.122, 9.133, 24.362], [9.87, 10.425, 24.739], [8.119, 3.883, 24.366], [0.208, 9.797, 17.263], [1.12, 7.663, 22.971], [1.118, 5.139, 22.78], [2.869, 5.176, 24.733], [5.328, 6.796, 16.583], [8.196, 5.834, 19.082], [2.87, 1.3, 23.263], [2.764, 1.376, 21.148], [8.122, 9.132, 24.366], [6.367, 2.733, 24.794], [6.369, 1.296, 23.268], [1.119, 3.883, 24.361], [8.117, 2.412, 22.98], [7.042, 7.851, 18.26], [2.871, 6.55, 23.263], [7.978, 4.737, 20.704], [4.628, 10.389, 22.781], [10.166, 2.052, 17.05], [2.871, 7.986, 24.789], [4.625, 5.14, 22.782], [4.62, 3.883, 24.364], [6.448, 4.278, 17.609], [0.362, 8.377, 19.968], [1.109, 10.111, 20.619], [8.12, 7.662, 22.977], [3.834, 5.391, 14.671], [4.754, 6.443, 18.986], [8.119, 5.136, 22.783], [4.763, 5.324, 20.658], [1.072, 7.797, 17.262], [8.194, 1.064, 20.269], [4.622, 7.664, 22.975], [9.868, 1.297, 23.266], [3.902, 3.954, 19.19], [9.734, 6.251, 21.033], [10.195, 7.558, 13.881], [6.441, 6.28, 21.179], [8.119, 10.387, 22.784], [5.741, 2.684, 18.678], [6.369, 5.173, 24.74], [9.996, 0.868, 21.146], [2.901, 9.326, 20.723], [0.654, 0.584, 15.075], [1.118, 10.389, 22.779], [0.556, 9.37, 13.854], [9.873, 7.985, 24.789], [4.416, 0.082, 20.7], [4.624, 9.133, 24.364], [1.118, 2.412, 22.972], [1.168, 5.77, 20.383], [1.226, 3.874, 20.037], [6.332, 1.044, 21.064], [9.592, 7.651, 17.725], [6.371, 6.547, 23.267], [4.62, 2.414, 22.974], [9.869, 6.548, 23.265], [6.37, 10.423, 24.742], [2.871, 10.426, 24.732], [7.323, 1.48, 18.254], [2.868, 2.736, 24.787], [5.307, 9.054, 19.697], [2.438, 2.456, 19.422], [8.649, 3.011, 20.136], [9.87, 2.735, 24.791], [8.454, 9.732, 19.392], [6.59, 4.75, 14.929], [8.113, 0.863, 15.198], [2.919, 0.448, 16.359], [8.901, 5.048, 16.551], [1.673, 6.248, 18.489], [5.044, 8.16, 18.192], [2.938, 6.201, 21.146], [4.899, 2.504, 16.701], [9.268, 10.05, 13.238], [1.379, 0.788, 18.896], [9.584, 6.265, 15.054], [7.961, 9.724, 17.012], [5.432, 9.496, 12.091], [5.222, 10.431, 14.542], [0.938, 0.886, 16.828], [4.082, 8.663, 15.161], [3.584, 5.224, 17.21], [5.644, 7.162, 13.674], [1.695, 8.564, 15.373], [9.327, 4.96, 14.004], [3.278, 8.176, 17.572], [0.703, 6.256, 15.981], [5.397, 5.471, 13.869], [5.54, 9.426, 16.975], [6.137, 3.816, 20.392], [8.009, 3.023, 16.146]]}, "structure_after_r2SCAN": {"cell_angstrom": [10.5, 10.5, 30.0], "elements": "Si Si Si O O O O O Si O O O O O O O O O Si O Si O O O Si O O O O O Si O Si O O Si Si O Si Si Si O O O Si O O O Si O O Si O Si Si O O O O O O O O Si O O O Si Si O Si Si Hf O O Hf Hf O Hf O O O O O O Hf O Hf O Hf Hf O O Hf Hf O O O O Hf O O Hf O O O O Hf Hf Hf O Hf O O O O O Hf O O O O O Hf O Hf Hf O Hf O O O Hf O Hf O O O O O Hf O O O O O O O O Mo O O O O Mo Pm O O Mo Pm Pm O O O O O Mo O O Pm", "tags": "10100011001001011011010010101011010110001111011001101101000110010101100012212221222112122222121212221112112111221111212111212122111122222121112111111111111111111111111111", "positions_angstrom": [[5.088, 9.469, 10.489], [5.356, 6.507, 5.826], [5.483, 1.713, 9.166], [4.18, 5.397, 5.664], [1.628, 4.806, 5.593], [1.114, 8.47, 7.76], [4.95, 2.781, 10.248], [4.279, 1.303, 18.93], [8.049, 5.33, 6.037], [6.78, 2.412, 8.49], [1.326, 1.869, 12.69], [6.089, 2.103, 5.973], [2.906, 4.525, 7.889], [4.098, 1.252, 12.426], [0.042, 10.028, 5.961], [0.15, 4.001, 11.696], [3.116, 3.568, 12.042], [6.75, 5.894, 5.232], [4.403, 3.984, 11.152], [6.862, 1.034, 12.819], [1.043, 8.726, 6.167], [5.578, 8.14, 9.687], [2.514, 9.02, 5.608], [9.442, 9.755, 8.294], [0.727, 1.752, 9.432], [4.476, 9.098, 7.512], [3.488, 9.386, 10.276], [7.927, 3.803, 6.546], [1.969, 9.741, 12.373], [8.487, 1.21, 6.742], [0.384, 4.522, 10.185], [1.975, 0.892, 10.019], [0.017, 8.71, 8.917], [1.49, 5.701, 9.961], [3.513, 2.834, 5.952], [2.898, 2.236, 12.947], [10.414, 2.437, 12.069], [0.571, 7.324, 5.507], [4.574, 1.642, 6.325], [4.758, 7.742, 8.346], [5.38, 0.362, 12.977], [10.109, 1.644, 10.646], [5.779, 0.31, 9.898], [5.464, 4.53, 12.291], [0.358, 5.767, 5.946], [1.085, 3.31, 9.37], [0.774, 9.122, 10.254], [5.62, 6.753, 7.408], [9.351, 6.058, 8.472], [2.304, 2.793, 17.078], [9.394, 4.912, 9.618], [4.083, 9.208, 5.931], [4.034, 5.21, 10.188], [2.885, 5.599, 9.11], [9.804, 0.37, 7.165], [9.612, 7.428, 9.255], [4.896, 7.964, 5.206], [0.142, 5.61, 7.567], [4.504, 1.344, 7.93], [9.185, 2.242, 13.109], [3.111, 2.433, 14.534], [0.369, 1.413, 7.869], [4.37, 0.25, 5.507], [3.423, 2.028, 16.08], [9.456, 5.36, 5.211], [8.069, 7.299, 15.417], [3.315, 7.041, 8.512], [2.071, 9.941, 10.765], [8.331, 0.885, 13.538], [8.207, 6.273, 7.358], [3.06, 4.377, 6.265], [7.349, 2.369, 6.954], [7.288, 6.036, 16.954], [9.873, 5.138, 24.555], [6.377, 7.945, 24.61], [8.942, 7.708, 19.355], [1.127, 9.096, 24.179], [9.875, 10.388, 24.556], [8.124, 3.845, 24.184], [0.109, 9.785, 17.091], [1.125, 7.626, 22.789], [1.124, 5.102, 22.597], [2.874, 5.138, 24.55], [5.289, 6.719, 16.404], [8.178, 5.804, 18.874], [2.875, 1.262, 23.08], [2.778, 1.363, 20.972], [8.127, 9.095, 24.184], [6.372, 2.695, 24.611], [6.374, 1.259, 23.086], [1.124, 3.846, 24.178], [8.123, 2.374, 22.797], [7.037, 7.799, 18.045], [2.876, 6.512, 23.08], [7.985, 4.716, 20.503], [4.633, 10.351, 22.598], [10.176, 2.076, 17.022], [2.876, 7.948, 24.606], [4.63, 5.102, 22.599], [4.625, 3.846, 24.181], [6.598, 4.165, 17.457], [0.354, 8.358, 19.794], [1.113, 10.076, 20.457], [8.126, 7.625, 22.794], [3.834, 5.039, 14.762], [4.786, 6.396, 18.798], [8.124, 5.099, 22.6], [4.776, 5.302, 20.489], [1.087, 7.793, 17.077], [8.199, 1.025, 20.08], [4.628, 7.626, 22.792], [9.873, 1.26, 23.083], [3.921, 3.929, 19.034], [9.729, 6.215, 20.843], [10.203, 7.69, 13.802], [6.451, 6.261, 20.997], [8.124, 10.35, 22.601], [5.743, 2.658, 18.506], [6.374, 5.136, 24.558], [9.988, 0.829, 20.962], [2.908, 9.31, 20.518], [0.612, 0.655, 14.982], [1.123, 10.351, 22.596], [0.576, 9.471, 13.74], [9.878, 7.947, 24.607], [4.426, 0.056, 20.511], [4.629, 9.096, 24.181], [1.123, 2.375, 22.789], [1.174, 5.766, 20.213], [1.25, 3.873, 19.874], [6.34, 1.024, 20.867], [9.625, 7.601, 17.551], [6.376, 6.509, 23.084], [4.626, 2.376, 22.791], [9.874, 6.511, 23.082], [6.376, 10.386, 24.559], [2.876, 10.388, 24.549], [7.333, 1.424, 18.048], [2.873, 2.698, 24.604], [5.328, 9.02, 19.524], [2.444, 2.449, 19.252], [8.625, 2.977, 19.914], [9.875, 2.697, 24.608], [8.424, 9.695, 19.18], [6.683, 4.846, 14.883], [8.082, 0.891, 15.152], [2.842, 0.523, 16.347], [8.96, 5.06, 16.325], [1.7, 6.241, 18.321], [5.067, 8.117, 18.028], [2.946, 6.182, 20.967], [4.84, 2.566, 16.58], [9.271, 10.146, 13.136], [1.376, 0.758, 18.75], [9.607, 6.325, 14.888], [7.91, 9.713, 16.895], [5.396, 9.492, 12.069], [5.052, 10.496, 14.477], [0.907, 0.856, 16.736], [4.075, 8.663, 15.089], [3.508, 5.229, 17.152], [5.258, 7.129, 13.643], [1.746, 8.659, 15.24], [9.365, 5.128, 13.732], [3.306, 8.13, 17.386], [0.771, 6.29, 15.79], [5.324, 5.412, 13.929], [5.568, 9.369, 16.785], [6.142, 3.801, 20.222], [8.166, 2.957, 16.239]]}, "notes_on_the_results": {"known_limit": "Where our DFT code holds a lanthanide's 4f shell in the core, it uses pslibrary's PAW files with an added f projector. That projector was set by agreement with VASP, so a repeat in VASP isn't wholly independent. "}, "run_times": ["melt and quench of 2 cells with the learned potential PET-MAD, 64 runs (170 atoms): 2,472 to 7,018 s each on 4 vCPUs (AMD EPYC, Intel Xeon).", "r²SCAN relaxation in our DFT code, 126 runs (170 atoms): 130 to 1,284 s each on 16 vCPUs (AMD EPYC, Intel Xeon).", "HSE06 single point in our DFT code, 4 runs (170 atoms): 498 to 1,972 s each on 16 vCPUs (AMD EPYC, Intel Xeon)."]}